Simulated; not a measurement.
{"formula": "Sr4Ca3Sn3N2", "space_group": "Cmmm", "property": "Mössbauer parameters", "of": {"nucleus": "119Sn"}, "method": {"name": "r²SCAN", "program": "dft", "known_error": "In our tests its isomer shifts missed 27 measured ones by 0.12 mm/s on average, and its splittings were typically a quarter off, and too large for tin(II)."}, "notes": ["The parameters are for atoms at rest. Velocities are for the γ ray of 23.87 keV. The splitting has the sign of eQVzz, for the excited level's tabulated quadrupole moment Q of −132 mb (Stone, IAEA, INDC(NDS)-0833, 2021). A site's number counts its element's sites in the structure's order.", "The isomer shift is against CaSnO₃ or SnO₂, from the density at the nucleus by a straight line that is fitted to the measured shifts of 27 sites. How well it ranks similar crystals hasn't been tested.", "Spin–orbit coupling is left out, which can move the gradients at and beside Sn. In our tests it moved some heavy elements' by next to nothing, and Bi's in Bi₂Se₃ by over half.", "Where the asymmetry is near 1, the signs and Vzz's axis say little."], "caution": "The crystal's structure or ground state is in some doubt; see the notes after the results.", "values": {"sites": {"Sn1": {"isomer_shift_mm_per_s": 1.72, "quadrupole_splitting_mm_per_s": 0.53, "Vzz_1e21_V_per_m2": -5.75, "asymmetry": 0.88, "Vzz_axis": "along a"}, "Sn2": {"isomer_shift_mm_per_s": 2.04, "quadrupole_splitting_mm_per_s": 2.25, "Vzz_1e21_V_per_m2": -26.7, "asymmetry": 0.31, "Vzz_axis": "along c"}}, "mean_isomer_shift_mm_per_s": 1.94}, "structure": {"cell": {"a": 4.881, "b": 25.089, "c": 5.271}, "sites": [["Sr", "4i", 0, 0.1963, 0], ["Sr", "4j", 0, 0.0945, 0.5], ["Ca", "2a", 0, 0, 0], ["Ca", "4i", 0, 0.4079, 0], ["Sn", "2c", 0.5, 0, 0.5], ["Sn", "4j", 0, 0.2897, 0.5], ["N", "4i", 0, 0.0993, 0]], "relaxed_in": "r²SCAN", "starting_structure": "a calculated one from the Open Quantum Materials Database"}, "ground_state": {"method": "r²SCAN", "program": "dft", "energy_above_hull_meV_per_atom": 2, "magnetic_order": "none"}, "notes_on_the_results": {"notes": ["By Löwdin's projections, Sn1's valence shell holds 1.33 s and 3.48 p electrons, of which the p orbital along the axis of Vzz holds 1.16 electrons, and the two across it 1.16 each on average; Sn2's valence shell holds 1.38 s and 2.92 p electrons, of which the p orbital along the axis of Vzz holds 1.22 electrons, and the two across it 0.85 each on average. These counts move charge from anions to cations, so they compare only between sites with like neighbours, and to about 0.03 electron. In our tests such counts followed large changes of a gradient, but not always those of about 10%. In a few test crystals an s electron was worth about +3.6 mm/s of shift, and a p electron −0.4.", "The remaining notes are on the crystal's structure and ground state.", "The ground state's bands, in r²SCAN, touch or overlap only slightly, and that functional can close a real gap."]}, "run_times": {"this_property": ["r²SCAN single point with electric field gradients, 2 runs (12 atoms): 11 s (320 k-points) and 15 s (640 k-points) on 16 vCPUs (AMD EPYC).", "r²SCAN single point (12 atoms, 320 k-points): 13 s on 16 vCPUs (AMD EPYC).", "Together these used 10 vCPU-minutes."]}}